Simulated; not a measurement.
{"formula": "Ca3Au2Ga4", "space_group": "C2/m", "property": "surface energy and work function", "of": {"face": "(1 0 0)", "terminations": ["Ca, with Ga at 0.65 Å beneath it as cut", "Au, with Ga at 0.81 Å beneath it as cut"]}, "method": {"name": "r²SCAN on a slab", "program": "dft", "known_error": "In our r²SCAN tests, work functions were 0.2 eV too low on average and up to 0.7 (37 faces of 16 crystals), and five elements' mean surface energies within 21% of measurement; compounds' are untested."}, "notes": ["The surface stress is rough: in our test on one face of a metal, it went from 0.8 to 1.9 N/m with the mesh and the thickness.", "The cut breaks 20.8 Ca–Ga (3.07 to 3.33 Å), 10.4 Ca–Au (3.08 to 3.36 Å), 2.6 Au–Ga (2.66 Å), 2.6 Ca–Ca (3.66 Å) and 2.6 Ga–Ga (3.03 Å) bonds per nm², for the two new faces together.", "The slab's two sides differ, so its energy and stress are their means, and any pair of numbers is in the order of the terminations.", "The slab is bare and stoichiometric. A learned potential (PET-OMat) chose its cut and starting positions, from which r²SCAN relaxed it, with its middle held. A reconstruction may have been missed, and no other thickness was tried.", "The values leave out spin–orbit coupling."], "structure": {"cell": {"a": 10.825, "b": 4.45, "c": 8.651, "beta": 111.84}, "sites": [["Ca", "2a", 0, 0, 0], ["Ca", "4i", 0.3191, 0, 0.3517], ["Au", "4i", 0.4021, 0, 0.7328], ["Ga", "4i", 0.0169, 0, 0.3593], ["Ga", "4i", 0.2549, 0, 0.9202]], "relaxed_in": "r²SCAN", "starting_structure": "a calculated one from the Alexandria database", "slab": {"atoms": 27, "thickness_A": 15.1, "surface_cell": {"a": 4.45, "b": 8.65, "gamma": 90.0}}}, "values": {"mean_surface_energy_J_per_m2": 0.92, "work_function_eV": [2.83, 3.96], "mean_tensile_surface_stress_averaged_over_directions_N_per_m": 0.3, "outer_atoms_move_out_from_slab_middle_A": [{"Ca": -0.12}, {"Au": -0.15}]}, "ground_state": {"method": "r²SCAN", "program": "dft", "energy_above_hull_meV_per_atom": 14, "magnetic_order": "none"}, "notes_on_the_results": {"notes": ["Another cut of this face gives 0.9 J/m², as the mean of its two sides."]}, "run_times": {"this_property": ["The learned potential PET-OMat, first guess at the structure, which DFT may not use (9 atoms): 8 s on 4 vCPUs (AMD EPYC).", "The learned potential PET-OMat, screening and relaxations of candidate slabs, 3 runs (at most 112 atoms): from 1.7 min (1 face) to 5.9 min (15 faces) on 16 vCPUs, summing to 9.4 min.", "r²SCAN relaxation in a fixed cell, 6 runs (cell with vacuum): from 47 s (18 atoms, 81 k-points, 4 steps) to 4.0 min (54 atoms, 27 k-points, 5 steps) on 16 vCPUs, summing to 14 min.", "r²SCAN single point, 10 runs: from 29 s (9 atoms, 1,183 k-points) to 3.3 min (54 atoms, 52 k-points, cell with vacuum) on 16 vCPUs, summing to 16 min.", "Together these used 10 vCPU-hours.", "These runs were for 6 cuts of its faces together."]}}